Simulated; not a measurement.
{"formula": "CuBSe2", "space_group": "I-42d", "property": "point defect", "of": {"defect": "Co on Cu's site"}, "method": {"name": "DD-RSH-CAM supercell at one k-point, with the atoms held where r²SCAN left them after a search in PBEsol, and corrected for its size", "program": "VASP 6.6.1, with our DFT code for the band gap and the permittivities, our DFT code for the step to the valence-band top, and pydefect 0.10.1 for the correction", "known_error": "Only four levels of V to Ni in semiconductors were checked, which were 0.5 eV from measured ones on average and up to 1.2. Any check of this hybrid's levels against measurement, here or in the notes, used r²SCAN's step from the supercell's highest filled level to the valence-band top. None was repeated with the hybrid's own step, which is used here. That step is calculated in our DFT code, and is taken to be the same in VASP."}, "notes": ["Where Co has a partly filled d or f shell, its levels are less sure, since its structures and spins are r²SCAN's, and a hybrid too can misplace such a shell.", "Only the nearest neighbours are listed, so longer bonds may be left out.", "The remaining notes are on the crystal's structure and ground state.", "r²SCAN puts Cu's and Ag's filled d levels too high, so such a compound's gap is typically 0.6 to 1.1 eV too narrow, and can close."], "structure": {"cell": {"a": 5.287, "c": 9.67}, "sites": [["Cu", "4a", 0, 0, 0], ["B", "4b", 0, 0, 0.5], ["Se", "8d", 0.2963, 0.25, 0.125]], "relaxed_in": "r²SCAN", "starting_structure": "a calculated one from the Materials Project"}, "values": {"host_band_gap_eV": 2.65, "stable_charges": [1, 0], "transition_levels": [{"charges": "+1/0", "above_valence_band_eV": 1.64, "below_conduction_band_eV": 1.01}]}, "ground_state": {"method": "r²SCAN", "program": "our DFT code", "energy_above_hull_meV_per_atom": 42, "magnetic_order": "none"}, "notes_on_the_results": {"notes": ["Charges from +4 to −2 were calculated, in a supercell of 48 atoms whose images lie 9.7 Å apart. There, at one mean-value k-point, away from Γ, VASP relaxed 32 defect structures with PBEsol, and then, with r²SCAN, the best at each charge that the defect held. A relaxation stops, often at its first step in the second functional, once it is predicted to gain under 4 meV more in the first or 8 meV in the second, and that gain is counted. One that runs out of steps may have up to 50 meV left. The size correction (after Kumagai and Oba) uses a static permittivity of 9.9.", "VASP then ran DD-RSH-CAM on four of the defect's structures and on the perfect cell, with the atoms held. Those are the states that were stable in r²SCAN or might become so, and the hybrid hasn't tested any other charge. The valence-band top is the perfect cell's highest level, moved by DD-RSH-CAM's own step from its k-point to the true top, and the gap of 2.7 eV is DD-RSH-CAM's by our DFT code. The step from the perfect cell's highest filled level to the valence-band top is 0.46 eV, by two DD-RSH-CAM runs in our DFT code on r²SCAN's structures: the perfect supercell at its one k-point, and the crystal's own cell on a k-mesh. Having only one k-point shifts that level, usually downwards through the exact exchange, and counting the step from it cancels that error. DD-RSH-CAM's share of exact exchange falls from 100% at short range to 11% at long range, which is the inverse of the crystal's electronic permittivity, and is half way between at 0.4 Å. In our tests DD-RSH-CAM gives Cu₂O its measured gap, but makes those of CuCl, CuBr and CuI 0.5 to 0.8 eV too wide.", "As the Fermi level rises through the gap, the defect's charge goes from +1 to 0. (+1/0) lies 1.64 eV above the valence-band top and 1.01 eV below the conduction-band bottom. No negative state was found to be stable in the gap.", "Counting from the valence-band top, the study from r²SCAN's energies, in HSE06's gap of 2.4 eV, has (+1/0) at 0.57 eV; (0/−1) at 2.37 eV. That puts (+1/0) 1.82 eV and (0/−1) 0.03 eV below HSE06's conduction-band bottom.", "At a charge of +1, with three unpaired electrons and 95% of the atoms' spin on one Co, it has 4 Se at 2.39 Å, where Cu had 4 Se at 2.38 Å. At a charge of 0, with two unpaired electrons and 97% of the atoms' spin on one Co, it has 4 Se at 2.35 to 2.44 Å, where Cu had 4 Se at 2.38 Å."]}, "run_times": {"this_property": ["Our DFT code, r²SCAN DFPT permittivity and Born charges with their ground state (8 atoms, 5×5×5 k-mesh, 5×5×5 k-mesh for the density and further k-points of its own for the field's response): 31 s on 4 vCPUs (AMD EPYC).", "Our DFT code, RPA@r²SCAN dielectric matrix at one q-point with its ground state (8 atoms, 9 k-points, 1,213 empty bands, 150 eV screening cutoff): 27 s on 16 vCPUs (AMD EPYC).", "Our DFT code, DD-RSH-CAM single point (8 atoms, 75 k-points): 21 s on 16 vCPUs (AMD EPYC).", "Our DFT code, DD-RSH-CAM's screened stand-in single point with band energies (8 atoms, 75 k-points, bands at 2 k-points): 42 s on 16 vCPUs (AMD EPYC).", "Our DFT code, r²SCAN single point (8 atoms, 75 k-points): 4 s on 4 vCPUs (AMD EPYC).", "Our DFT code, HSE06 single point with band energies (8 atoms, 75 k-points, bands at 2 k-points): 17 s on 16 vCPUs (AMD EPYC).", "Our DFT code, r²SCAN single point with band energies (8 atoms, 147 k-points, bands at 4 k-points): 13 s on 4 vCPUs (AMD EPYC).", "Our DFT code, r²SCAN DFPT Γ-point phonons, permittivity and Born charges with their ground state (8 atoms, 5×5×5 k-mesh, 5×5×5 k-mesh for the density and further k-points of its own for the field's response): 31 s on 16 vCPUs (Intel Xeon).", "pydefect, finite-size charge corrections, 32 runs: 2 s each on 4 vCPUs, summing to 64 s.", "Our DFT code, DD-RSH-CAM single point of the perfect supercell for the step to the valence-band top (48 atoms, 1 k-point): 37 s on 16 vCPUs (Intel Xeon).", "Our DFT code, DD-RSH-CAM single point with band edges for the step to the valence-band top (8 atoms, 180 k-points): 31 s on 16 vCPUs (Intel Xeon).", "Its runs, timed or not, include those on the perfect crystal, and the semilocal search for the defect's structures."]}}